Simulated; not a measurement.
{"formula": "Sr2Mg0.25Ca0.75WO6", "space_group": "I4/m", "property": "random alloy", "of": {"alloy": "Sr2Mg1-xCaxWO6", "x": 0.75}, "method": {"name": "r²SCAN on a special quasirandom cell of 120 atoms, at 0 K and without the entropy of mixing; the gap is HSE06's without spin–orbit coupling, self-consistent on one k-point, plus what a dense mesh adds in the end members, and with degenerate band edges averaged", "program": "The DFT code, and icet 4.0 for the arrangement"}, "notes": ["A point with no name holds a band edge of an end member, and in the alloy may lie on a valley's slope.", "The gap with spin–orbit coupling is HSE06's, less the 0.03 eV that the coupling takes from the end members' gaps in r²SCAN, in proportion.", "In our tests two codes' mixing energies differed by up to 1.3 meV per atom, which here would be 0.07 eV in the interaction parameter.", "The cell holds only 3 Mg atoms, so it is a rough stand-in for a random alloy.", "The distances are means over each shared site's 6 nearest atoms in the structure that is given, and leave out any bond that the cell has formed since.", "Coordinates of k are in the reciprocal axes of the conventional cell."], "caution": "Some of these results are doubtful; see the notes after them.", "values": {"band_gap_eV": 4.61, "band_gap_with_spin_orbit_eV": 4.58, "gap_type": null, "valence_top_at": "zone-boundary point k = (0.5, 0.5, 0)", "conduction_bottom_at": "zone-boundary point k = (0, 0, 1)", "least_direct_gap_eV": 4.63, "gaps_to_the_conduction_edge_at_other_points_eV": {"near k = (0.32, 0.34, 0)": 4.68, "near k = (0.17, 0.17, 0)": 4.83, "Γ": 4.86}, "bowing_at_this_x_eV": null, "end_members_gaps_in_this_structure_eV": {"Sr2MgWO6": 4.48, "Sr2CaWO6": 4.55}, "mixing_energy_meV_per_atom": 2.1, "interaction_parameter_eV_per_shared_site": 0.114, "formation_energy_eV_per_atom": -3.034, "density_g_per_cm3": 6.04, "volume_Å3_per_atom": 13.51, "volume_above_vegards_law_percent": 0.4, "mean_lengths_of_the_given_structures_bonds_Å": {"Mg–O": 2.13, "Ca–O": 2.27}}, "structure": {"cell": {"a": 5.752, "c": 8.165}, "sites": [["Sr", "4d", 0, 0.5, 0.25], [{"Mg": 0.25, "Ca": 0.75}, "2a", 0, 0, 0], ["W", "2b", 0, 0, 0.5], ["O", "4e", 0, 0, 0.2694], ["O", "8h", 0.2312, 0.308, 0]], "relaxed_in": "r²SCAN", "starting_structure": "one between the relaxed Sr2MgWO6 and Sr2CaWO6, both begun in the structure of Sr2MgWO6, which is a calculated one from the Materials Project"}, "ground_state": {"method": "r²SCAN", "program": "dft", "energy_above_hull_meV_per_atom": 15}, "notes_on_the_results": {"notes": ["The cell didn't keep the structure that is given, since the atoms of one kind of site moved 0.35 Å together, so its values are those of a distorted form.", "The direct and indirect gaps are too close to tell which is the smaller.", "The bowing has no value, since the cell left the end members' symmetry. Taken as they stand, the gaps would give 0.69 eV.", "That figure is of the gap from zone-boundary point k = (0.5, 0.5, 0) to zone-boundary point k = (0, 0, 1), which is 4.57 eV in Sr2MgWO6 and 4.79 in Sr2CaWO6.", "By a learned potential, Sr2CaWO6 would distort in this structure and gain 10 meV per atom. Its energy and volume leave that out, while the alloy's cell was free to distort, so the mixing energy may be too low, and the departure from Vegard's law may be the distortion's.", "Among measured and predicted phases the hull is of Sr2CaWO6 (P2_1/c) and Sr2MgWO6 (I4/m), and lies 13 meV per atom below the end members in this structure, from which the mixing energy is taken.", "The structure is the supercell's average, in Sr2MgWO6's symmetry, and the atoms lie up to 0.57 Å from its sites. A learned potential took the relaxation's first steps, and DFT finished it.", "The formation energy is relative to fcc Sr (ferromagnetic in r²SCAN, unlike the real metal; the moments lower that metal by about 8 meV per Sr atom), fcc Ca, hcp Mg, bcc W and O₂ molecules."], "on_the_method": {"known_error": "In our tests on 35 oxides of early transition metals to which it gave over 4 eV, HSE06's gap was always wider than the measured one, mostly an edge of absorption, by 1.0 eV on average."}}, "run_times": {"this_property": ["r²SCAN single point, 3 runs (10 atoms): from 5 s (4×4×4 k-mesh) to 7 s (4×4×4 k-mesh, spin-polarised) on 4 vCPUs, summing to 18 s.", "r²SCAN relaxation (10 atoms, 4×4×4 k-mesh, 5 steps): 7 s on 4 vCPUs (Intel Xeon 6975P-C).", "r²SCAN single point with band energies, 3 runs (10 atoms, 4×4×4 k-mesh): from 5 s (bands at 31 k-points) to 13 s (bands at 82 k-points) on 4 vCPUs (AMD EPYC), summing to 24 s.", "r²SCAN+SOC single point with band energies (10 atoms, 4×4×4 k-mesh, bands at 8 k-points): 8 s on 4 vCPUs (AMD EPYC).", "The learned potential PET-MAD, first guess at the structure, which DFT may not use (10 atoms): 11 s on 4 vCPUs (AMD EPYC).", "r²SCAN single point, 5 runs (10 atoms): from 8 s (4×4×4 k-mesh, spin-polarised) to 11 s (96 k-points) on 4 vCPUs (AMD EPYC), summing to 47 s.", "r²SCAN relaxation, 2 runs (10 atoms, 4×4×4 k-mesh): 9 s (5 steps) and 9 s (6 steps) on 4 vCPUs (AMD EPYC).", "r²SCAN relaxation (120 atoms, 2×2×2 k-mesh, 6 steps): 83 s on 16 vCPUs (AMD EPYC).", "r²SCAN single point with band energies, 5 runs (10 atoms): from 7 s (4×4×4 k-mesh, bands at 38 k-points) to 12 s (4×4×4 k-mesh, bands at 77 k-points) on 4 vCPUs (AMD EPYC), summing to 41 s.", "r²SCAN single point with band energies (120 atoms, 1 k-point, bands at 14 k-points): 94 s on 16 vCPUs (AMD EPYC).", "The learned potential PET-MAD, relaxations of the shaken end members, with the choice of their supercell (120 atoms): 5.8 min on 4 vCPUs (AMD EPYC).", "HSE06 single point with band energies, 4 runs (10 atoms, bands at 6 k-points): from 13 s (4×4×4 k-mesh) to 19 s (12 k-points) on 16 vCPUs (AMD EPYC), summing to 60 s.", "icet and the learned potential PET-MAD, search for a special quasirandom structure, and its relaxation to start DFT from (120 atoms): 3.1 min on 4 vCPUs (AMD EPYC).", "r²SCAN+SOC single point with band energies, 2 runs (10 atoms, 12 k-points, bands at 6 k-points): 12 to 14 s each on 4 vCPUs (AMD EPYC).", "HSE06 single point with unfolded bands (120 atoms, 1 k-point, bands at 6 k-points): 33 min on 16 vCPUs (AMD EPYC).", "Together these used 11 vCPU-hours.", "Of these, the runs added for a random alloy's supercell (methods run: r²SCAN, a learned potential, HSE06, r²SCAN+SOC) used 11 vCPU-hours.", "A calculation may also rest on runs that weren't added for it.", "Its runs, timed or not, include those on its pure end members."]}}